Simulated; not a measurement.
{"formula": "C8H20Br4N2Pb", "space_group": "P2_1/c", "property": "band gap under pressure", "method": {"name": "r²SCAN+rVV10, from cells of slightly less and more volume with the shape and atoms relaxed, at 0 K", "program": "dft", "known_error": "In our tests of r²SCAN on nine mostly stiff crystals without moments, the gap's dE/d ln V was on average 1.0 eV from the measured one and its dE/dP 7 meV per GPa, though a soft crystal's error per GPa can be many times that."}, "notes": ["Its molecules, chains or layers are only weakly bound to one another, so the modulus, and any slope per GPa, is rough.", "The slopes leave out spin–orbit coupling, which can change them.", "The remaining notes are on the crystal's structure and ground state.", "Without spin–orbit coupling, the gap in r²SCAN+rVV10 of a halide of Tl or Pb is typically about 10% too narrow.", "With spin–orbit coupling a gap in r²SCAN+rVV10 is usually too narrow, so it needn't be nearer the real one than the gap without."], "caution": "Some of these results are doubtful; see the notes after them.", "structure": {"cell": {"a": 13.141, "b": 7.849, "c": 8.458, "beta": 109.22}, "sites": [["N", "4e", 0.1955, 0.0199, 0.5238], ["H", "4e", 0.128, -0.0258, 0.5456], ["H", "4e", 0.1832, 0.48, 0.8968], ["H", "4e", 0.2063, 0.1459, 0.5632], ["H", "4e", 0.2696, 0.7178, 0.0856], ["H", "4e", 0.3222, 0.6376, 0.3872], ["H", "4e", 0.333, 0.0788, 0.8342], ["H", "4e", 0.399, 0.1004, 0.5615], ["H", "4e", 0.4203, 0.6058, -0.0079], ["H", "4e", 0.4812, 0.709, 0.2914], ["H", "4e", 0.4788, 0.5048, 0.6558], ["Pb", "2a", 0, 0, 0], ["C", "4e", 0.2914, 0.5844, 0.1137], ["C", "4e", 0.3445, 0.5529, 0.302], ["C", "4e", 0.3975, 0.536, 0.0866], ["C", "4e", 0.4544, 0.5766, 0.2742], ["Br", "4e", 0.0476, 0.6902, 0.2222], ["Br", "4e", 0.2358, 0.0766, 0.155]], "relaxed_in": "r²SCAN+rVV10", "starting_structure": "a measured one from the Crystallography Open Database"}, "values": {"gap_slope_with_pressure_meV_per_GPa": -74.3, "gap_slope_with_log_volume_eV": 0.99, "least_direct_gap_slope_with_log_volume_eV": 0.97, "hydrostatic_bulk_modulus_GPa": 13.3}, "ground_state": {"method": "r²SCAN+rVV10", "program": "dft", "energy_above_hull_meV_per_atom": 111, "band_gap_eV": 2.93, "band_gap_with_spin_orbit_eV": 2.18, "magnetic_order": "none"}, "notes_on_the_results": {"notes": ["With 2% less and more volume (steps of 0.02 in ln V), and the shape and atoms relaxed, the pressure changes by +0.28 and −0.25 GPa, which is a bulk modulus of 13.3 GPa. Each 1% of volume changes a by 0.41%, b by 0.37% and c by 0.08%, and the angles too.", "The r²SCAN+rVV10 gap changes by −21 meV when squeezed and by +19 meV when stretched, so dE/d ln V is 0.99 eV and dE/dP is −74.3 meV per GPa.", "The gap stays direct, so the least direct gap has nearly the same slope.", "A slope of under 1 eV in the volume is within the method's error, so even its sign is unsure."]}, "run_times": {"this_property": ["r²SCAN+rVV10 relaxation in a fixed cell, 9 runs (70 atoms, 60 k-points): from 42 s (1 step) to 2.0 min (6 steps) on 16 vCPUs (Intel Xeon), summing to 14 min.", "r²SCAN+rVV10 single point with band energies, 3 runs (70 atoms, 12 k-points, bands at 22 k-points): 12 to 20 s each on 16 vCPUs (Intel Xeon), summing to 48 s.", "Together these used 3.9 vCPU-hours."]}}